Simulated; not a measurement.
{"formula": "GaAs", "space_group": "F-43m", "property": "relaxed structure and ground state", "method": {"name": "vdW-DF3-opt2", "program": "VASP 6.6.1", "in_general": "The crystal is relaxed with density functional theory in VASP, a plane-wave PAW code, using vdW-DF3-opt2, a nonlocal van der Waals functional, with spin. DFT starts from a learned potential's guess (PET-MAD or PET-OMat) where that lies near the starting structure, and from the starting structure too where the guess goes far. A few collinear magnetic orders are tried wherever a moment survives, and the relaxation keeps the starting symmetry unless such an order lowers it. All this is at 0 K, for perfectly ordered crystals, without zero-point energy, spin–orbit coupling or a Hubbard U. VASP gives the energies, forces and stresses, and our own optimiser moves the atoms and the cell, with the stress corrected for the finite cutoff."}, "structure": {"cell": {"a": 5.704}, "sites": [["Ga", "4a", 0, 0, 0], ["As", "4c", 0.25, 0.25, 0.25]], "relaxed_in": "vdW-DF3-opt2", "starting_structure": "a measured one from the Crystallography Open Database", "before_relaxation": {"space_group": "F-43m", "cell": {"a": 5.654}, "sites": [["Ga", "4a", 0, 0, 0], ["As", "4c", 0.25, 0.25, 0.25]]}}, "values": {"volume_Å3_per_atom": 23.19, "density_g_per_cm3": 5.18, "formation_energy_eV_per_atom": -0.33, "band_gap_eV": 0.19, "least_direct_gap_eV": 0.19, "magnetic_order": "none"}, "measured": ["Measured at an unlisted temperature: a = 5.654 Å (Wyckoff, Crystal Structures, volume 1, 1963; COD 9008845). The relaxed volume is 2.7% larger."], "notes_on_the_results": {"notes": ["Relaxed GaAs: space group F-43m, 2 atoms in the primitive cell, 23.19 Å³ per atom, 5.18 g/cm³", "Neighbours: Ga has 4 As at 2.47 Å [GaAs₄ tetrahedron]. As has 4 Ga at 2.47 Å.", "Formation energy: −0.330 eV per atom, from α-Ga (space group Cmce) and grey As (space group R-3m).", "Magnetism: no moments survive from a start with parallel spins.", "Band gap (vdW-DF3-opt2): 0.19 eV, direct, at Γ."]}, "run_times": {"this_calculation": ["VASP, vdW-DF3-opt2 single point, 2 runs (2 atoms): 10 s (5×5×5 k-mesh, spin-polarised, light settings) and 17 s (432 k-points) on 16 vCPUs (AMD EPYC).", "The learned potential PET-OMat, finite-difference Hessian to precondition DFT's relaxation (2 atoms): 10 s on 4 vCPUs (AMD EPYC).", "VASP, vdW-DF3-opt2 relaxation (2 atoms, 6×6×6 k-mesh, 3 steps): 23 s on 16 vCPUs (AMD EPYC).", "VASP, vdW-DF3-opt2 single point with band energies (2 atoms, 432 k-points, bands at 100 k-points): 17 s on 16 vCPUs (AMD EPYC).", "Together these used 19 vCPU-minutes."]}}